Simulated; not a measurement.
{"formula": "Hf2TiNi4Sb4", "space_group": "I-42m", "property": "Pockels effect", "method": {"name": "r²SCAN perturbation theory for χ⁽²⁾, the Raman tensors, the Born charges and the vibrations at Γ, in a clamped cell at 0 K and at low optical frequency", "program": "The DFT code, with our own scripts for combining those by Veithen, Gonze and Ghosez's formula", "known_error": "In our tests on three crystals whose gaps in r²SCAN are under 1.5 eV, CdSe's r was 0.9 times the measured one, GaAs's 1.4 times, and CuCl's had the wrong sign."}, "notes": ["r is in Voigt's notation, with x, y and z along a, b and c. Symmetry gives the entries that aren't listed, and all change sign in the inverted crystal.", "Each largest value is over all polarisations of the light and directions of the field. The field's sense, which isn't given, is the one that makes r positive, and its parts' signs follow that.", "A field E changes the refractive index n by −n³rE/2.", "The values leave out spin–orbit coupling."], "caution": "The crystal's structure or ground state is in some doubt; see the notes after the results.", "values": {"largest_r_pm_per_V": 0.98, "largest_n3r_pm_per_V": 77.6, "largest_n3r_over_the_permittivity_along_the_field_pm_per_V": 3.44, "of_the_largest_r": {"light_polarised": "at θ = 54° from z and φ = 45° from x", "field": "at θ = 57° from z and φ = 45° from x", "electrons_part_pm_per_V": 1.52, "ions_part_pm_per_V": -0.54, "clamped_permittivity_along_the_field": 22.6, "vibrations_that_give_most": [{"frequency_cm-1": 257, "part_pm_per_V": -0.17, "kinetic_energy": "68% on Ti, 20% on Ni and 11% on Sb"}, {"frequency_cm-1": 236, "part_pm_per_V": -0.12, "kinetic_energy": "69% on Ni, 20% on Sb and 10% on Hf"}, {"frequency_cm-1": 246, "part_pm_per_V": -0.09, "kinetic_energy": "47% on Ti, 42% on Ni and 11% on Sb"}]}, "r_pm_per_V": {"r41": 0.86, "r63": 0.82}, "electrons_parts_pm_per_V": {"r41": 1.33, "r63": 1.29}, "ions_parts_pm_per_V": {"r41": -0.47, "r63": -0.47}, "refractive_indices_for_light_polarised": {"across c": 4.316, "along c": 4.245}}, "structure": {"cell": {"a": 5.988, "c": 11.842}, "sites": [["Hf", "4d", 0, 0.5, 0.25], ["Ti", "2a", 0, 0, 0], ["Ni", "8i", 0.2344, 0.2344, 0.1264], ["Sb", "4c", 0, 0.5, 0], ["Sb", "4e", 0, 0, 0.2637]], "relaxed_in": "r²SCAN", "starting_structure": "a calculated one from the Open Quantum Materials Database"}, "ground_state": {"method": "r²SCAN", "program": "dft", "energy_above_hull_meV_per_atom": 9, "magnetic_order": "none"}, "notes_on_the_results": {"notes": ["The electrons' response keeps r²SCAN's own gap, which is about 0.7 eV on its k-mesh, though a mesh can miss the band edges. The cell is clamped, as above its acoustic resonances, so the part that a piezoelectric strain adds is left out.", "The product n³r is largest for about the same light and field as r.", "The ratio of n³r to the clamped permittivity along the field is largest for about the same light and field as r.", "The remaining notes are on the crystal's structure and ground state.", "Without spin–orbit coupling, a narrow gap in r²SCAN of a compound of Sb, Te, Hg or Tl can be too wide as well as too narrow."]}, "run_times": {"this_property": ["r²SCAN DFPT Raman tensors and χ⁽²⁾ with their ground state (11 atoms, 4×4×4 k-mesh, 7×7×7 k-mesh for the density and further k-points of its own for the field's response): 8.2 min on 16 vCPUs (Intel Xeon).", "r²SCAN DFPT Γ-point phonons, permittivity and Born charges with their ground state (11 atoms, 147 k-points, further k-points of its own for the field's response): 1.7 min on 16 vCPUs (Intel Xeon).", "Together these used 2.7 vCPU-hours."]}}